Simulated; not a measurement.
{"material": "amorphous In₅₈Sn₃₀Ga₁₂ oxide", "family": "amorphous oxide semiconductors", "design": {"base": "In", "second": "Ga", "second_percent": 12, "third": "Sn", "third_percent": 30, "fourth": null, "fourth_percent": 0}, "nominal_atomic_percent": {"Ga": 4.53, "In": 21.89, "O": 62.26, "Sn": 11.32}, "method": "One cell of this glass, which learned potentials quenched from the melt and DFT then relaxed. One cell's values scatter about the glass's. Springs kept the hot anions from pairing. So fast a quench leaves more disorder than a real glass has, and the composition may really crystallise or unmix. VASP then calculated the cells in r²SCAN+rVV10 at one k-point, without spin. A cell counts as relaxed if no force is over 0.15 eV/Å. A learned potential proposes how the ions follow a strain or a field, and directions in which it slides are pinned. That can leave one cell's modulus a fifth too high. The moduli are Voigt's averages, an upper bound. Neighbours are counted within 1.32 times the cation's usual distance to its three nearest anions, and their means are over the cations. The mean bond length averages each kind of bond's median. The formation energy is from the elements' crystals and molecules, whose runs had their own cutoff and k-meshes, with no correction. The electrons' responses are plain r²SCAN's. The spectrum is of independent electrons on a finer mesh, with the empty bands raised by HSE06's shift. Tauc's line is fitted where α is 30,000 to 200,000 per cm, and no gap is given where it ends well below the cells' lowest transitions. The index is at 633 nm, from ε∞ in a finite field, with that spectrum's dispersion.", "check_against_measurements": {"summary": "Against measurements on dense films and bulk glasses of oxides and oxynitrides, this method's mean error, and its root-mean-square error in a change, were: density 1% low and 5% (45 cases); Young's modulus 18% low and 21% (29 cases); index 1% high and 3% (34 cases); dielectric constant κ 3% low and 37% (76 cases); Tauc gap 13% low and 23% (31 cases, and 1 with no value). Over amorphous materials of all sorts, they were 1% high and 2% for 50 bond lengths, and 1% high and 13% for 53 coordination numbers. No formation energy or thermal conductivity was compared.", "properties": {"density": {"bar": "met", "least_change_taken_as_resolved": "12%"}, "Young's modulus": {"bar": "missed, with an error in a change of 21% (23% among films), against a bar of 11% and 64% for predicting no change", "least_change_taken_as_resolved": "26%"}, "refractive index": {"bar": "missed, with an error in a change of 4.1% among films, against a bar of 3.5% and 19% for predicting no change", "least_change_taken_as_resolved": "7%"}, "dielectric constant κ": {"bar": "missed, with an error in a change of 37% (45% among films), against a bar of 15% and 90% for predicting no change", "least_change_taken_as_resolved": "57%"}, "mean bond length": {"bar": "missed, with an error in a change of 2.7% among films, against a bar of 2% and 22% for predicting no change", "least_change_taken_as_resolved": "4%"}, "mean coordination number": {"bar": "missed, with an error in a change of 13% (15% among films), against a bar of 10% and 69% for predicting no change", "least_change_taken_as_resolved": "17%"}}}, "atoms_in_the_cell": {"Ga": 5, "In": 21, "O": 61, "Sn": 11}, "density_g_per_cm3": 6.45, "youngs_modulus_gpa": 101.293, "mean_coordination": 5.459, "mean_bond_length_angstrom": 2.088, "formation_energy_ev_per_atom": -1.805, "bulk_modulus_gpa": 84.882, "shear_modulus_gpa": 38.926, "failures": [], "structure_from_the_learned_potential": {"cubic_cell_side_angstrom": 10.938, "positions_angstrom": {"Ga": [[6.043, 10.856, 7.47], [3.1, 7.041, 8.796], [7.287, 2.414, 5.633], [2.959, 1.284, 10.352], [5.161, 7.665, 7.105]], "In": [[2.736, 2.233, 2.755], [9.295, 4.477, 7.904], [5.122, 7.227, 1.871], [2.99, 10.061, 6.636], [1.423, 4.735, 5.42], [4.823, 9.945, 3.614], [8.851, 1.544, 8.526], [1.228, 4.036, 9.805], [2.937, 7.463, 4.801], [4.438, 4.186, 0.604], [9.289, 3.629, 0.653], [8.663, 10.658, 5.223], [5.342, 9.561, 10.204], [3.832, 2.53, 7.542], [0.158, 10.264, 8.585], [7.721, 9.728, 1.748], [6.062, 4.754, 7.885], [1.823, 5.479, 2.194], [0.921, 10.265, 3.624], [10.097, 7.691, 5.752], [7.447, 6.623, 10.498]], "O": [[10.119, 6.175, 7.208], [5.716, 9.154, 8.089], [2.197, 2.994, 6.34], [8.025, 8.732, 5.829], [0.891, 8.184, 10.43], [9.335, 7.692, 10.205], [8.183, 5.366, 1.009], [2.453, 2.506, 9.093], [3.185, 8.046, 7.092], [1.166, 8.821, 2.055], [7.795, 3.177, 7.237], [1.668, 5.96, 8.668], [9.374, 4.089, 2.834], [1.265, 3.736, 3.336], [9.821, 10.083, 1.328], [2.753, 9.651, 4.561], [10.302, 9.464, 4.62], [4.745, 6.361, 8.433], [5.445, 5.97, 0.318], [0.656, 1.241, 4.629], [3.433, 5.491, 5.346], [4.376, 0.576, 7.003], [10.6, 3.594, 5.596], [2.508, 5.012, 0.308], [3.219, 6.931, 2.75], [1.409, 0.706, 2.138], [7.089, 10.927, 3.446], [6.311, 8.527, 3.023], [8.133, 2.702, 10.123], [0.952, 6.718, 4.901], [10.323, 5.065, 9.798], [4.449, 1.025, 3.303], [7.016, 0.536, 8.916], [9.997, 0.379, 9.895], [6.61, 0.418, 0.886], [3.956, 4.005, 2.86], [8.814, 1.777, 4.754], [3.427, 2.319, 0.805], [9.864, 0.452, 7.028], [5.209, 3.25, 9.246], [6.207, 6.332, 6.282], [7.676, 5.549, 8.792], [6.024, 5.993, 3.545], [5.031, 8.478, 5.271], [8.688, 6.455, 4.571], [6.147, 2.971, 1.106], [10.875, 6.306, 1.798], [0.28, 2.792, 0.294], [3.523, 8.435, 9.961], [6.948, 0.635, 6.1], [1.575, 0.335, 7.434], [1.701, 10.842, 10.543], [10.635, 2.835, 8.221], [6.69, 8.458, 0.284], [0.141, 8.486, 7.672], [6.454, 3.053, 4.078], [4.594, 0.536, 9.921], [9.56, 1.729, 2.028], [4.177, 9.335, 1.488], [8.777, 7.906, 2.151], [5.252, 3.555, 6.312]], "Sn": [[10.801, 6.931, 8.978], [10.837, 0.837, 0.739], [0.477, 1.89, 6.583], [9.045, 5.994, 2.694], [10.413, 8.165, 0.986], [5.007, 4.544, 4.494], [2.408, 9.139, 0.543], [6.287, 1.827, 10.323], [6.892, 7.464, 4.744], [10.319, 2.634, 3.743], [6.276, 1.637, 2.601]]}}, "structure_relaxed_by_dft": {"cubic_cell_side_angstrom": 10.908, "positions_angstrom": {"Ga": [[6.033, 10.78, 7.439], [3.099, 6.981, 8.811], [7.218, 2.41, 5.623], [2.933, 1.28, 10.333], [5.123, 7.601, 7.078]], "In": [[2.73, 2.238, 2.773], [9.287, 4.46, 7.849], [5.132, 7.23, 1.842], [2.97, 10.009, 6.652], [1.41, 4.739, 5.439], [4.798, 9.946, 3.61], [8.819, 1.543, 8.501], [1.224, 4.028, 9.782], [2.925, 7.455, 4.769], [4.418, 4.191, 0.606], [9.263, 3.643, 0.635], [8.638, 10.634, 5.205], [5.332, 9.543, 10.183], [3.824, 2.501, 7.514], [0.148, 10.241, 8.567], [7.716, 9.714, 1.742], [6.066, 4.707, 7.852], [1.814, 5.483, 2.206], [0.919, 10.237, 3.615], [10.073, 7.671, 5.735], [7.416, 6.614, 10.432]], "O": [[10.148, 6.145, 7.164], [5.709, 9.08, 8.083], [2.199, 2.984, 6.311], [8.003, 8.704, 5.843], [0.919, 8.096, 10.425], [9.313, 7.687, 10.171], [8.134, 5.366, 0.988], [2.445, 2.506, 9.065], [3.158, 7.998, 7.096], [1.164, 8.766, 2.075], [7.764, 3.167, 7.229], [1.661, 5.904, 8.622], [9.314, 4.073, 2.822], [1.247, 3.731, 3.343], [9.816, 10.042, 1.321], [2.748, 9.641, 4.564], [10.272, 9.437, 4.612], [4.734, 6.284, 8.404], [5.426, 5.963, 0.285], [0.648, 1.238, 4.615], [3.427, 5.489, 5.326], [4.362, 0.548, 6.986], [10.551, 3.599, 5.61], [2.495, 5.039, 0.304], [3.229, 6.94, 2.723], [1.423, 0.696, 2.124], [7.112, 0.013, 3.432], [6.292, 8.54, 3.028], [8.1, 2.708, 10.091], [0.947, 6.705, 4.848], [10.276, 5.05, 9.778], [4.467, 1.061, 3.307], [6.995, 0.519, 8.888], [9.957, 0.39, 9.875], [6.599, 0.421, 0.877], [3.938, 4.028, 2.859], [8.784, 1.789, 4.765], [3.391, 2.337, 0.813], [9.835, 0.443, 7.01], [5.196, 3.229, 9.198], [6.145, 6.249, 6.199], [7.676, 5.589, 8.699], [6.051, 5.991, 3.485], [5.019, 8.463, 5.273], [8.663, 6.433, 4.578], [6.125, 2.978, 1.09], [10.817, 6.264, 1.808], [0.282, 2.788, 0.302], [3.542, 8.371, 9.977], [6.904, 0.615, 6.057], [1.576, 0.342, 7.431], [1.69, 10.783, 10.51], [10.619, 2.822, 8.214], [6.677, 8.438, 0.292], [0.153, 8.466, 7.65], [6.472, 3.094, 4.034], [4.575, 0.539, 9.903], [9.521, 1.713, 2.035], [4.168, 9.359, 1.501], [8.747, 7.892, 2.171], [5.253, 3.502, 6.264]], "Sn": [[10.778, 6.907, 8.954], [10.804, 0.839, 0.744], [0.481, 1.883, 6.569], [8.97, 5.971, 2.691], [10.388, 8.118, 0.996], [5.021, 4.573, 4.479], [2.407, 9.097, 0.564], [6.265, 1.824, 10.288], [6.875, 7.46, 4.731], [10.277, 2.64, 3.744], [6.298, 1.657, 2.59]]}}, "run_times": ["melt and quench on the learned potential PET-MAD-S 1.6 (with VASP's single points, to correct its pressure), 6 runs (98 to 101 atoms): 3,606 to 4,696 s each on 16 vCPUs (AMD EPYC, Intel Xeon).", "r²SCAN+rVV10 relaxation in VASP, 6 runs (98 to 101 atoms): 846 to 4,511 s each on 16 vCPUs (AMD EPYC, Intel Xeon).", "r²SCAN response to a field in VASP, 4 runs (98 to 101 atoms): 1,975 to 2,883 s each on 16 vCPUs (AMD EPYC, Intel Xeon).", "r²SCAN+rVV10 force constants in VASP, 4 runs (98 to 101 atoms): 1,377 to 3,120 s each on 16 vCPUs (AMD EPYC, Intel Xeon).", "r²SCAN+rVV10 elastic constants in VASP, 5 runs (98 to 101 atoms): 2,123 to 3,785 s each on 16 vCPUs (AMD EPYC).", "HSE06 levels in VASP, 4 runs (98 to 101 atoms): 281 to 418 s each on 16 vCPUs (AMD EPYC, Intel Xeon).", "r²SCAN optical spectrum in VASP, 4 runs (98 to 101 atoms): 1,322 to 1,623 s each on 16 vCPUs (AMD EPYC, Intel Xeon).", "r²SCAN+rVV10 elastic constants in VASP, with no result: 3,421 s on 16 vCPUs (Intel Xeon)."]}